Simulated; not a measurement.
{"formula": "SrAg3Au2", "space_group": "P6/mmm", "property": "orbital make-up of the electronic states", "method": {"name": "r²SCAN, with Löwdin's projections of the states", "program": "our DFT code", "known_error": "In our tests on 61 crystals, our DFT code and VASP agreed within 0.05 eV on a centre and 1 point on a share nine times in ten, but another choice of orbitals often changes a share by 10 to 60% of itself, and typically moves a centre by 0.1 eV, or by 0.3 for an early metal's d and 0.7 for a metal's p."}, "notes": ["Our DFT code projects the states on free atoms' orbitals, made orthogonal by Löwdin's method, and our own script averages over energy, so counts and shares are approximate.", "A shell's centre is the mean energy of the middle 80% of its filled states, over all its element's atoms, and its marks are the means around their 10% and 90% points. Its count includes its share of the bonds, so a formally empty shell has one too.", "Energies are from the Fermi level, and states are counted down to −12 eV. A shell may have gaps between its marks, so its centre is a mean and needn't be a level. Weight in a distant band can pull a mark far out, and the centre too.", "Densities of states are of both spins, and are converged to about 5%, except beside narrow peaks and in dips. Those at the Fermi level are averaged over about 0.1 eV, so beside a steep edge they take in its tail.", "The empty d shell of Sr is projected on for the shares, and not for the counts.", "The d shell of Sr is wide enough to take in part of the neighbours' states, so its weight at the Fermi level can be too high.", "These states are calculated without spin–orbit coupling, which would split Au 5d."], "caution": "Some of these results are doubtful; see the notes after them.", "values": {"filled_shells": {"Ag 4d": {"electrons_per_atom": 9.9, "centre_eV": -4.9, "lower_mark_eV": -6.2, "upper_mark_eV": -3.5}, "Au 5d": {"electrons_per_atom": 9.8, "centre_eV": -4.51, "lower_mark_eV": -6.0, "upper_mark_eV": -3.2}}, "states_at_the_fermi_level_per_eV_per_atom": 0.34, "mean_states_per_eV_per_atom_in_ranges_from_the_fermi_level": {"−1.5 to 0 eV": 0.25, "−0.3 to 0 eV": 0.29, "0 to 0.3 eV": 0.37, "0 to 1.5 eV": 0.42}, "shares_at_the_fermi_level_percent": {"Sr 4d": 21, "Ag 4d": 9, "Au 5d": 5, "the rest": 65}, "states_at_the_fermi_level_per_eV_per_atom_of_its_element": {"Sr 4d": 0.43, "Ag 4d": 0.059, "Au 5d": 0.052}}, "structure": {"cell": {"a": 5.669, "c": 4.627}, "sites": [["Sr", "1a", 0, 0, 0], ["Ag", "3g", 0.5, 0, 0.5], ["Au", "2c", "1/3", "2/3", 0]], "relaxed_in": "r²SCAN", "starting_structure": "a calculated one from the Open Quantum Materials Database"}, "ground_state": {"method": "r²SCAN", "program": "our DFT code", "energy_above_hull_meV_per_atom": 34, "magnetic_order": "none"}, "notes_on_the_results": {"notes": ["Within 1.5 eV of the Fermi level the density of states, per eV and atom and averaged over about 0.1 eV, is highest (0.53) at +1.20 eV. Within 1.5 eV of the Fermi level it is lowest (0.21) at −0.85 eV.", "The rest of the states lies in shells that aren't named, such as most elements' outer s, or in no orbital, as between the atoms. At the Fermi level it is so large that the named shells are a poor description. Most metals' empty p shells aren't projected on, so their neighbours' counts and shares take in part of that weight."]}, "run_times": {"this_property": ["Our DFT code, r²SCAN single point with density of states, 2 runs (6 atoms, 392 k-points, 14×14×14 k-mesh for the density of states): 16 to 17 s each on 4 vCPUs (AMD EPYC).", "Of these, the runs added for the analysis of the shells (methods run: r²SCAN) used 64 vCPU-seconds.", "Of these, the runs added for the analysis of the Fermi level (methods run: r²SCAN) used 68 vCPU-seconds.", "A calculation may also rest on runs that weren't added for it."]}}